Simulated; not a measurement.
{"formula": "Al2Np2O5", "space_group": "P4/mmm", "property": "relaxed structure and formation energy", "method": {"name": "r²SCAN+U (U = 1 eV on Np)", "program": "dft", "known_error": "On 18 oxides and halides of Np and Pu in our tests, each left out of the fit of its elements' energies, it missed measured formation enthalpies by 0.04 eV per atom on average, but, partly against estimated enthalpies, it put some halides 0.05 to 0.27 too low."}, "notes": ["A learned potential took the relaxation's first steps, and DFT finished it. No distortion of lower symmetry was looked for, except any that an order of spins or orbitals brings, so the crystal may be unstable against one.", "The values with spin–orbit coupling rest on a further run, with no atom moved and the spins started along c. All the others leave it out.", "The hull is built from a list of measured and predicted phases of these elements, in the same method. Most of those were relaxed by a learned potential and then loosely by DFT, which in a few left the potential's cell as it was.", "The energies of the metals with a U, and of O₂, F₂ and Cl₂, each have a shift that is fitted to measured formation enthalpies.", "A label such as Np1 counts that element's sites, in the structure's order.", "The formation energy is relative to fcc Al, Np's fitted energy and O₂'s fitted energy.", "Our list of phases has no other structure of this formula, so none was compared.", "The moments on neptunium are the spins alone, without the orbital moment, which opposes the spin and is usually as large or larger. The real moments on neptunium, and their order, may be quite different, or they may vanish.", "Neptunium has no stable isotope, so this crystal is radioactive.", "Its gap is called direct or indirect in the zone of the magnetic cell, which is twice as large as the crystal's primitive cell and folds its bands.", "The formation energy isn't corrected for spin–orbit coupling.", "In our tests on NpO₂ and PuO₂, the gap in r²SCAN+U was 0.9 to 1.4 eV too narrow (against the measured gaps in McCleskey et al., J. Appl. Phys. 113, 013515, 2013).", "r²SCAN+U can choose the wrong magnetic order, or give one to a crystal that really has none."], "caution": "Some of these results are doubtful; see the notes after them.", "structure": {"cell": {"a": 3.751, "c": 7.38}, "sites": [["Al", "2g", 0, 0, 0.2562], ["Np", "1c", 0.5, 0.5, 0], ["Np", "1d", 0.5, 0.5, 0.5], ["O", "1a", 0, 0, 0], ["O", "4i", 0, 0.5, 0.2526]], "relaxed_in": "r²SCAN+U (U = 1 eV on Np)", "before_relaxation": {"source": "a calculated one from the Open Quantum Materials Database", "space_group": "P4/mmm", "cell": {"a": 3.765, "c": 7.37}, "sites": [["Al", "2g", 0, 0, 0.2583], ["Np", "1c", 0.5, 0.5, 0], ["Np", "1d", 0.5, 0.5, 0.5], ["O", "1a", 0, 0, 0], ["O", "4i", 0, 0.5, 0.2533]]}}, "values": {"formation_energy_eV_per_atom": -3.146, "energy_above_hull_meV_per_atom": 98, "band_gap_eV": 1.2, "gap_is_direct": false, "least_direct_gap_eV": 1.42, "density_g_per_cm3": 9.72, "volume_Å3_per_atom": 11.54, "magnetic_order": "antiferromagnetic", "kind_of_order_is_decided_in_this_method": true, "net_moment_μB_per_formula_unit": 0.0, "band_gap_with_spin_orbit_eV": 1.12, "dimensions_of_bonding": 3, "is_polar": false, "nearest_neighbours_Å": {"Al–O": 1.88, "Np–O": 2.62}, "neighbours": {"Al": "5 O (4 at 1.88 and 1 at 1.89 Å) and 8 Np (4 at 3.20 and 4 at 3.26 Å)", "Np1": "12 O (8 at 2.64 and 4 at 2.65 Å) [NpO₁₂ cuboctahedron]", "Np2": "8 O at 2.62 Å and 8 Al at 3.20 Å [distorted NpO₈ cube]", "O1": "2 Al at 1.89 Å (180° apart) and 4 Np at 2.65 Å", "O2": "2 Al at 1.88 Å (178° apart) and 4 Np (2 at 2.62 and 2 at 2.64 Å)"}, "shortest_distances_of_other_pairs_Å": {"Al–Al": 3.6, "Np–Np": 3.69}, "lowest_mixture_of_other_formulas": [{"formula": "AlNpO3", "space_group": "Imma", "share_of_atoms": 0.926, "formation_energy_eV_per_atom": -3.503, "structure_is_from": "OQMD"}, {"formula": "Al", "share_of_atoms": 0.037}, {"formula": "Np", "share_of_atoms": 0.037}], "energy_above_that_mixture_meV_per_atom": 98}, "notes_on_the_results": {"notes": ["Through its 5 O, Al shares faces with 4 Np, edges with 4 Np, and corners with 5 Al (Al–O–Al 178 to 180°). Through its 12 O, Np1 shares faces with 8 Al and 6 Np, and corners with 12 Np. Through its 8 O, Np2 shares faces with 2 Np, edges with 8 Al and 4 Np, and corners with 8 Np.", "The lowest calculated mixture of competing phases rests on the fitted energy of Np, with which that metal's compounds can be off by 1 eV for each of its atoms. Alloys and other metal-rich compounds of Np are left out in r²SCAN+U, and one of them might lower the mixture.", "An order of the f orbitals strains the crystal by up to 0.3% and shifts atoms by up to 0.02 Å, which is averaged out in the structure that is given. Before that averaging, Np1 has 12 O (4 at 2.62, 4 at 2.65 and 4 at 2.67 Å).", "Occupations of the f shells' natural orbitals, out of 1 for each spin, with U = 1 eV on Np: Np1, majority 1.00, 0.99 × 3, 0.04 × 3 and minority 0.04 × 3, 0.02, 0.01 × 3; Np2, majority 0.99 × 2, 0.98 × 2, 0.09, 0.08, 0.04 and minority 0.05 × 2, 0.04, 0.01 × 4. These 5f orbitals are found without spin–orbit coupling, which would mix them, so the real states are combinations of them.", "The electrons with a U may settle in several states, and this is the lowest that a search found in this cell. The orbitals with a U have less symmetry than the starting structure, and the atoms were free to follow."]}, "run_times": {"relaxation_and_ground_state": ["The learned potential PET-OMat, first guess at the structure, which DFT may not use (9 atoms): 8 s on 4 vCPUs (Intel Xeon).", "r²SCAN+U single point, 23 runs (spin-polarised): from 21 s (18 atoms, 24 k-points, light settings) to 2.3 min (9 atoms, 384 k-points) on 4 vCPUs (Intel Xeon), summing to 20 min.", "r²SCAN+U single point (18 atoms, 192 k-points, spin-polarised): 29 s on 16 vCPUs (Intel Xeon).", "r²SCAN+U search for the lowest filling of the orbitals, 3 runs (spin-polarised, light settings): from 18 s (18 atoms, 12 k-points) to 74 s (9 atoms, 32 k-points) on 4 vCPUs (Intel Xeon), summing to 2.7 min.", "r²SCAN+U relaxation (9 atoms, 192 k-points, spin-polarised, 9 steps): 5.6 min on 4 vCPUs (Intel Xeon).", "r²SCAN+U relaxation, 5 runs (spin-polarised): from 29 s (9 atoms, 180 k-points, 4 steps) to 1.8 min (18 atoms, 192 k-points, 5 steps) on 16 vCPUs (Intel Xeon), summing to 4.3 min.", "r²SCAN+U single point with band energies, 2 runs (18 atoms, 192 k-points, spin-polarised): 29 s (bands at 21 k-points) and 60 s (bands at 91 k-points) on 16 vCPUs (Intel Xeon).", "r²SCAN+U single point with band energies (18 atoms, 32 k-points, bands at 12 k-points, spin-polarised): 59 s on 4 vCPUs (Intel Xeon).", "r²SCAN+U+SOC single point with band energies (18 atoms, 32 k-points, bands at 12 k-points): 3.0 min on 16 vCPUs (Intel Xeon).", "Together these used 4.4 vCPU-hours."]}}